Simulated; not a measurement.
{"formula": "As2S5", "space_group": "Fdd2", "property": "orbital make-up of the electronic states", "method": {"name": "r²SCAN+rVV10, with Löwdin's projections of the states", "program": "our DFT code", "known_error": "In our tests on 61 crystals, our DFT code and VASP agreed within 0.05 eV on a centre and 1 point on a share nine times in ten, but another choice of orbitals often changes a share by 10 to 60% of itself, and typically moves a centre by 0.1 eV, or by 0.3 for an early metal's d and 0.7 for a metal's p."}, "notes": ["Our DFT code projects the states on free atoms' orbitals, made orthogonal by Löwdin's method, and our own script averages over energy, so counts and shares are approximate.", "A shell's centre is the mean energy of the middle 80% of its filled states, over all its element's atoms, and its marks are the means around their 10% and 90% points. Its count includes its share of the bonds, so a formally empty shell has one too.", "Energies are from the valence-band top, and states are counted down to −17 eV. A shell may have gaps between its marks, so its centre is a mean and needn't be a level. Weight in a distant band can pull a mark far out, and the centre too.", "The shares of the highest filled and the lowest empty state are means over any states that are degenerate with them. Those within 0.3 eV can differ, since a flatter band nearby can outweigh that state.", "The rest of the states lies in shells that aren't named, such as most elements' outer s, or in no orbital, as between the atoms.", "The remaining notes are on the crystal's structure and ground state.", "The gap in r²SCAN+rVV10 is typically 20 to 30% too narrow, by our tests."], "structure": {"cell": {"a": 10.821, "b": 22.809, "c": 6.246}, "sites": [["As", "16b", 0.0808, 0.0623, 0], ["S", "8a", 0, 0, 0.2463], ["S", "16b", 0.0248, 0.1499, 0.1474], ["S", "16b", 0.0818, 0.4423, 0.2498]], "relaxed_in": "r²SCAN+rVV10", "starting_structure": "a calculated one from the Open Quantum Materials Database"}, "values": {"filled_shells": {"As 4s": {"electrons_per_atom": 1.8, "centre_eV": -9.81, "lower_mark_eV": -15.1, "upper_mark_eV": -2.1}, "As 4p": {"electrons_per_atom": 2.7, "centre_eV": null, "lower_mark_eV": null, "upper_mark_eV": -0.8}, "S 3p": {"electrons_per_atom": 4.3, "centre_eV": -2.93, "lower_mark_eV": -7.7, "upper_mark_eV": -0.5}}, "shares_within_0.3_eV_of_the_valence_band_top_percent": {"S 3p": 78, "As 4p": 15, "As 4s": 5, "the rest": 2}, "shares_within_0.3_eV_of_the_conduction_band_bottom_percent": {"S 3p": 50, "As 4p": 29, "As 4s": 2, "the rest": 19}, "shares_of_the_highest_filled_state_percent": {"S 3p": 76, "As 4p": 17, "As 4s": 4, "the rest": 2}, "shares_of_the_lowest_empty_state_percent": {"S 3p": 52, "As 4p": 24, "As 4s": 4, "the rest": 20}}, "ground_state": {"method": "r²SCAN+rVV10", "program": "our DFT code", "energy_above_hull_meV_per_atom": 65, "magnetic_order": "none"}, "notes_on_the_results": {"notes": ["Part of As 4p lies far down, among the s bands, which pull its lower mark down to −11.9 eV, and can pull its centre too, which comes out at −4.09 eV, so neither is given as a value."]}, "run_times": {"this_property": ["Our DFT code, r²SCAN+rVV10 single point with density of states (14 atoms, 5×5×5 k-mesh, 11×11×11 k-mesh for the density of states): 47 s on 16 vCPUs (AMD EPYC)."]}}